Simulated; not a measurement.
{"formula": "AgAlP2S6", "space_group": "C2", "property": "surface energy and band edges", "of": {"face": "(0 0 1)", "termination": "3 S, with P at 0.52 Å beneath it as cut"}, "method": {"name": "r²SCAN+rVV10 on a slab, with HSE06 for the band edges that are marked so", "program": "dft", "known_error": "In our tests on ten faces, ionisation energies were on average 0.4 eV off in HSE06 and 0.8 in r²SCAN, and up to 1.1 and 1.7 too low (MgO), and seven faces' affinities 0.3 and 0.4 eV off on average, and up to 0.9 and 1.2; the surface energy is untested."}, "notes": ["Layers, chains or molecules can stay where the learned potential left them, with forces under the limit, so the outer atoms' moves are unsure.", "The cut breaks no bond between nearest neighbours.", "The slab is bare and stoichiometric. A learned potential (PET-OMat) chose its cut and starting positions, from which r²SCAN+rVV10 relaxed it, with its middle held. A reconstruction may have been missed.", "The remaining notes are on the crystal's structure and ground state.", "r²SCAN+rVV10 puts Cu's and Ag's filled d levels too high, so such a compound's gap is typically 0.6 to 1.1 eV too narrow, and can close."], "values": {"surface_energy_J_per_m2": 0.14, "cleavage_energy_meV_per_A2": 17.8, "ionisation_energy_eV": 5.95, "electron_affinity_eV": 3.79, "ionisation_energy_hse06_eV": 6.41, "electron_affinity_hse06_eV": 3.59, "gap_at_face_eV": 2.16, "tensile_surface_stress_averaged_over_directions_N_per_m": 0.0, "outer_atoms_move_out_from_slab_middle_A": {"S": 0.01}}, "structure": {"cell": {"a": 6.016, "b": 10.429, "c": 6.762, "beta": 106.75}, "sites": [["Ag", "2a", 0, 0, 0], ["Al", "2a", 0, 0.666, 0], ["P", "4c", 0.0554, 0.3334, 0.1697], ["S", "4c", 0.2134, 0.506, 0.2516], ["S", "4c", 0.2265, 0.6803, 0.7514], ["S", "4c", 0.2549, 0.8131, 0.249]], "relaxed_in": "r²SCAN+rVV10", "starting_structure": "a calculated one, made by putting other elements into a structure from the Materials Project or the Crystallography Open Database and relaxing it with the learned potential PET-OMat", "slab": {"atoms": 30, "thickness_A": 19.4, "surface_cell": {"a": 6.02, "b": 6.02, "gamma": 60.0}}}, "ground_state": {"method": "r²SCAN+rVV10", "program": "dft", "energy_above_hull_meV_per_atom": 0, "magnetic_order": "none"}, "run_times": {"this_property": ["The learned potential PET-OMat, first guess at the structure, which DFT may not use (10 atoms): 11 s on 4 vCPUs (AMD EPYC).", "The learned potential PET-OMat, screening and relaxations of candidate slabs (at most 128 atoms, 15 faces): 3.0 min on 16 vCPUs (Intel Xeon).", "r²SCAN+rVV10 relaxation in a fixed cell, 2 runs (9 k-points, cell with vacuum): 13 s (30 atoms, 2 steps) and 17 s (20 atoms, 6 steps) on 16 vCPUs (AMD EPYC).", "r²SCAN+rVV10 single point, 3 runs: from 9 s (10 atoms, 4×4×4 k-mesh) to 18 s (20 atoms, 16 k-points, cell with vacuum) on 4 vCPUs (Intel Xeon), summing to 38 s.", "r²SCAN+rVV10 single point (30 atoms, 16 k-points, cell with vacuum): 10 s on 16 vCPUs (AMD EPYC).", "r²SCAN+rVV10 single point with band energies (30 atoms, 16 k-points, bands at 13 k-points, cell with vacuum): 18 s on 16 vCPUs (AMD EPYC).", "r²SCAN+rVV10 single point with band energies, 2 runs (10 atoms, bands at 1 k-point): 7 s (36 k-points) and 8 s (48 k-points) on 4 vCPUs (Intel Xeon).", "HSE06 single point with band energies (10 atoms, 48 k-points, bands at 4 k-points): 23 s on 16 vCPUs (AMD EPYC).", "HSE06 single point (20 atoms, 4 k-points, cell with vacuum): 14 s on 16 vCPUs (AMD EPYC).", "Together these used 77 vCPU-minutes."]}}